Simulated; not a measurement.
{"film": "amorphous GeS₂", "guest": "La", "method": "Plane-wave PAW DFT in our DFT code, at Γ, in fixed periodic cells with one added atom of the guest. Many starts were proposed by a learned potential, and r²SCAN found every structure here, with a cutoff of 330 eV, coarse grids and a held total spin. Energies are single points at those structures, with a free spin and the program's search for lower electronic states, in r²SCAN, r²SCAN+rVV10 and PBEsol at 570 eV, and in HSE06 and DD-PBE0 at 510 eV. (The cutoffs are smooth, and the program's warnings quote their upper ends, 10% higher.) Another method may prefer another site, spin or path than r²SCAN's. DD-PBE0 is PBE0 with 1/ε∞ of exact exchange, here 0.23. A full shell with a wide gap was tested for a magnetic state only in r²SCAN. There is no spin–orbit coupling, and no thermal or zero-point term. A cell's highest filled and lowest empty Kohn–Sham levels are given where they lie at the guest, shifted for its images, which can put them outside the gap.", "cells": "The film is modelled by 6 periodic cells, with no surface, which were chosen from 10 for a low energy and a wide gap. First a learned NEP potential quenched them from the melt at a median rate of about 0.5 K/ps under 0.3 GPa, and the learned PET-MAD-S 1.6 annealed those. r²SCAN, in an earlier build of our DFT code, then aged each by keeping whichever of over 100 local disturbances lowered it, and r²SCAN+rVV10 relaxed it to zero stress. This record uses 2 of them. ", "check_against_measurements": "We found no measured energy of solution or charge level to check these against. In As₂Se₃, cells with Cu, Ag or Au are stablest at −1 at mid-gap, while tracers of all three drift as about +1 in the real glass. In HSE06, +1 lies under 0.1 eV higher (4% of the gap or less). The guest's Bader charge is nearly the same at both, so the glass holds the two further electrons. Ten ions' bonds in silica, two silicate glasses and As₂Se₃ were a mean of 3.7% from those in X-ray absorption, and mostly too long, which missed our mark of 3%. The measured ions have compensating charges nearby, which these lack, and six are in a glass of another composition.", "known_errors": "Cells scatter by a median 0.14 eV, and in 10 trials another seed's first search moved the stablest energy by a mean of 0.15 eV (each about 6% of a typical one), and at worst by 0.65 eV. In cells four times as large, 9 energies at charge +1 moved by a mean of 0.02 eV (about 1%), 16 at +2 by 0.10 eV (2%), and 10 at higher charges by 0.25 eV (5%), and at worst by 0.53 eV. About a tenth of charged sites have a potential that is centred away from the guest, and can be further off. VASP's r²SCAN, at the same structures, differed from 21 energies of solution by a mean of 0.04 eV (1.5%). A search twice as hard found a site over 0.1 eV lower for 16 of 81 charges, and ended that much higher for 3. Real films have rarer and deeper sites, and other defects, than a few small cells do, and their density may differ.", "film_alone": {"atoms_in_a_cell": {"Ge": 34, "S": 68}, "density_g_per_cm3": 2.77, "r²SCAN_permittivity_at_Γ_as_a_median_of_three_cells": {"static": 6.29, "optical": 4.33}, "flaws_summed_over_these_cells": {"Ge with 2 bonds": 3, "Ge with 3 bonds": 2}}, "definitions": "An energy of solution is that of moving one atom from its own crystal (fcc La, relaxed in each semilocal method on a dense mesh), or from the vacuum, to the lowest site found in a cell. Any electrons go to or from the middle of that method's gap. A real contact sets another Fermi level, and each eV higher adds the charge × 1 eV, so a negative energy needn't mean that the metal dissolves. A charge is the whole cell's, and needn't be the guest's oxidation state. Its images are corrected by Kumagai and Oba's scheme. Charges from 0 to +3 were tried. A learned potential relaxed over 100 starts in a cell, in its voids and its bonds, and at each charge r²SCAN relaxed the lowest few and some others. The guest replaces no atom, so a slow reaction with the film could end lower. A charge has values only if r²SCAN leaves no loose electron, hole or spin in the film in at least half of the cells, though the film's own bonds may take up or give a pair of electrons. A level under 0 or over the gap lies in a band. Two of the film's atoms count as bonded up to 0.33 Å over their covalent radii's sum, unless both are Si, Ge, B or P and they share two or more N, O or C neighbours. A bond is listed as broken or made only if their distance also changes by over 0.5 Å, and a metal's contacts with metals, Si or Ge aren't listed.", "stablest_charge_at_mid-gap": {"r²SCAN": "+1", "r²SCAN+rVV10": "+1", "PBEsol": "+1", "HSE06": "+1", "DD-PBE0": "+1"}, "its_mean_energy_of_solution_eV": {"from_its_crystal": {"r²SCAN": -4.9, "r²SCAN+rVV10": -5.04, "PBEsol": -4.54}, "from_the_free_atom": {"r²SCAN": -8.83, "r²SCAN+rVV10": -9.26, "PBEsol": -9.28, "HSE06": -8.61, "DD-PBE0": -8.62}}, "references'_moments_μB": {"the_free_atom": {"r²SCAN": 3.0, "r²SCAN+rVV10": 3.0, "PBEsol": 1.0, "HSE06": 1.0, "DD-PBE0": 1.0}}, "methods_agree_on": {"the_stablest_charge": true, "the_sign_from_its_crystal": true, "the_sign_from_the_free_atom": true}, "by_charge": {"+1": {"mean_from_its_crystal_eV": {"r²SCAN": -4.9, "r²SCAN+rVV10": -5.04, "PBEsol": -4.54}, "mean_from_the_free_atom_eV": {"r²SCAN": -8.83, "r²SCAN+rVV10": -9.26, "PBEsol": -9.28, "HSE06": -8.61, "DD-PBE0": -8.62}, "r²SCAN_lowest_sites": {"cell 1": {"from_its_crystal_eV": -4.79, "charge_correction_in_that_eV": 0.28, "film's_bonds_changed": {"broken": {"Ge–S": 1}}, "neighbours_Å": "S 2.80, S 2.90, S 2.96, S 2.97, S 3.03, S 3.16, S 3.37", "guest's_Bader_charge_e": 1.95, "cell's_moment_μB": 0, "atoms_within_3.6_Å_of_the_guest_xyz": "S 1.20 -1.81 1.77; S 2.24 -1.08 -1.47; S -2.06 -2.02 0.65; S 1.81 2.01 1.22; S -1.67 1.01 2.32; S -1.07 -1.33 -2.66; S 0.69 1.74 -2.80; Ge 0.84 -2.56 -2.37"}, "cell 2": {"from_its_crystal_eV": -5.02, "charge_correction_in_that_eV": 0.35, "film's_bonds_changed": {"broken": {"S–S": 1}, "made": {"Ge–S": 1}}, "neighbours_Å": "S 2.80, S 2.82, S 2.87, S 2.95, S 3.15, S 3.30, S 3.49, S 3.64", "guest's_Bader_charge_e": 1.97, "cell's_moment_μB": 0, "atoms_within_3.6_Å_of_the_guest_xyz": "S 1.08 -0.90 2.42; S -1.03 -2.37 -1.12; S 2.66 -0.88 -0.65; S -1.13 2.52 1.04; S 0.23 2.21 -2.23; S -2.82 0.41 -1.68; S -3.03 -0.98 1.44; Ge -3.05 -1.61 -0.71"}}}, "+3": {"mean_from_its_crystal_eV": {"r²SCAN": -2.53, "r²SCAN+rVV10": -2.68, "PBEsol": -2.55}, "mean_from_the_free_atom_eV": {"r²SCAN": -6.46, "r²SCAN+rVV10": -6.89, "PBEsol": -7.29, "HSE06": -6.34, "DD-PBE0": -6.35}, "r²SCAN_lowest_sites": {"cell 1": {"from_its_crystal_eV": -1.84, "charge_correction_in_that_eV": 2.02, "film's_bonds_changed": {"broken": {"Ge–S": 2, "S–S": 1}, "made": {"Ge–S": 3, "S–S": 1}}, "neighbours_Å": "S 2.87, S 2.94, S 2.98, S 3.02, S 3.04, S 3.05, S 3.21", "guest's_Bader_charge_e": 1.98, "cell's_moment_μB": 0, "atoms_within_3.6_Å_of_the_guest_xyz": "S 2.58 1.22 0.29; S 0.63 1.15 -2.63; S -1.71 -1.72 -1.72; S -0.74 -2.71 1.12; S -1.92 2.20 -0.84; S -0.32 2.08 2.21; S 2.04 -2.09 -1.34; Ge 1.46 2.97 1.10"}, "cell 2": {"from_its_crystal_eV": -3.21, "charge_correction_in_that_eV": 1.58, "film's_bonds_changed": {"made": {"Ge–S": 1}}, "neighbours_Å": "S 2.87, S 2.89, S 2.95, S 3.02, S 3.03, S 3.11, S 3.15", "guest's_Bader_charge_e": 1.97, "cell's_moment_μB": 0, "atoms_within_3.6_Å_of_the_guest_xyz": "S -1.62 0.47 2.32; S -0.11 -2.63 1.19; S -2.47 -1.29 -0.99; S 2.71 -0.05 -1.33; S 1.62 -0.06 2.56; S -1.34 1.61 -2.30; S 0.17 2.77 -1.50; Ge -0.27 -1.35 3.29"}}}}, "charges_with_no_value": {"0": "In r²SCAN much of the spin lies in the film, away from the guest, in most or all of the cells.", "+2": "In r²SCAN a hole lies in the film, or in a new bond between its anions, in most or all of the cells."}, "doubts": ["Some of these results are doubtful; see the notes after them."], "notes_on_the_results": {"doubts": ["The search found the cell lower at mid-gap at charge 0, which has no value.", "At charge +1 in cell 1, the guest binds to or undoes a flaw of the cell's own (Ge with 2 bonds), which may hold some of the charge, and may be rarer in a real film.", "At charge +1 in cell 2, the guest binds to or undoes a flaw of the cell's own (Ge with 3 bonds), which may hold some of the charge, and may be rarer in a real film.", "At charge +3 in cell 1, the guest binds to or undoes a flaw of the cell's own (Ge with 2 bonds), which may hold some of the charge, and may be rarer in a real film.", "At charge +3 in cell 2, the guest binds to or undoes a flaw of the cell's own (Ge with 3 bonds), which may hold some of the charge, and may be rarer in a real film."]}, "run_times": ["the guest's starting places, by geometry alone, 2 runs: 10 to 11 s each on 4 vCPUs (AMD EPYC 9755).", "relaxations with a learned potential, and not DFT, 16 runs (103 atoms): 3 to 26 s each on one shared H100.", "relaxations at each charge, in r²SCAN at the searches' cutoff, in our DFT code, 2 runs (103 atoms): 107 to 137 s each on one H100.", "single points in r²SCAN, then r²SCAN+rVV10, then PBEsol, with the search for lower states, in our DFT code, 8 runs (102 to 103 atoms): 80 to 549 s each on 8 vCPUs (AMD EPYC, AMD EPYC 9755).", "single points in HSE06, then DD-PBE0, with the search for lower states, in our DFT code, 2 runs (102 atoms): 15 to 22 s each on one H200.", "relaxations at each charge, in r²SCAN at the searches' cutoff, in our DFT code, 2 runs (103 atoms): 862 to 1,510 s each on 4 vCPUs (AMD EPYC 9755).", "single points in HSE06, then DD-PBE0, with the search for lower states, in our DFT code, 6 runs (103 atoms): 19 to 40 s each on one H100.", "relaxations of the film with the guest taken out, in r²SCAN at the searches' cutoff, in our DFT code, 2 runs (102 atoms): 543 to 565 s each on 4 vCPUs (AMD EPYC 9755).", "single points in r²SCAN, with the search for lower states, in our DFT code, 2 runs (102 atoms): 261 to 357 s each on 8 vCPUs (AMD EPYC 9755).", "the free atom in r²SCAN, in our DFT code (1 atoms): 119 s on 8 vCPUs (AMD EPYC).", "the free atom in r²SCAN+rVV10, in our DFT code (1 atoms): 150 s on 8 vCPUs (AMD EPYC).", "the free atom in PBEsol, in our DFT code (1 atoms): 238 s on 8 vCPUs (AMD EPYC).", "the free atom in HSE06, in our DFT code (1 atoms): 66 s on 8 vCPUs (AMD EPYC).", "the free atom in DD-PBE0, in our DFT code (1 atoms): 69 s on 8 vCPUs (AMD EPYC).", "the guest's own crystal, relaxed in r²SCAN, in our DFT code (1 atoms): 37 s on 8 vCPUs (AMD EPYC).", "the guest's own crystal, relaxed in r²SCAN+rVV10, in our DFT code (1 atoms): 22 s on 8 vCPUs (AMD EPYC).", "the guest's own crystal, relaxed in PBEsol, in our DFT code (1 atoms): 11 s on 8 vCPUs (AMD EPYC)."]}